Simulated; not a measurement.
{"formula": "Al2Sn(BO3)2F2", "space_group": "I4_1/amd", "property": "point defect", "of": {"defect": "Si on Al's site"}, "method": {"name": "r²SCAN supercell at one k-point, searched from several starting structures in PBEsol, corrected for its size, and set against HSE06's band edges", "program": "VASP 6.6.1, with our DFT code for the band edges and the permittivity, and pydefect 0.10.1 for the correction"}, "notes": ["Charges from +1 to −3 were calculated, in a supercell of 52 atoms whose images lie 9.8 Å apart. There, at one mean-value k-point, away from Γ, VASP relaxed 21 defect structures with PBEsol, and then, with r²SCAN, the best at each charge that the defect held. A relaxation stops, often at its first step in the second functional, once it is predicted to gain under 4 meV more in the first or 8 meV in the second, and that gain is counted. One that runs out of steps may have up to 50 meV left. The size correction (after Kumagai and Oba) uses a static permittivity of 4.4 to 6.1 by axis.", "The band edges are HSE06's, by our DFT code, 5.3 eV apart. Aligned by the mean electrostatic potential, HSE06's valence-band top lies 0.44 eV below r²SCAN's, and its conduction-band bottom 0.20 eV above r²SCAN's, whose gap is 4.68 eV with the supercell's settings. These values leave out spin–orbit coupling, which narrows the ground state's gap by 0.02 eV. Unless it is said below, a deep level stays put while those edges move, so its depth changes by that edge's shift.", "Only the nearest neighbours are listed, so longer bonds may be left out.", "The remaining notes are on the crystal's structure and ground state.", "The gap in r²SCAN is typically 20 to 30% too narrow, by our tests."], "caution": "Some of these results are doubtful; see the notes after them.", "values": {"stable_charges": null, "transition_levels": null, "formation_energy_with_fermi_level_at_valence_band_top_eV": null, "formation_energy_with_fermi_level_in_mid_gap_eV": null}, "structure": {"origin_choice": 2, "cell": {"a": 11.868, "c": 10.301}, "sites": [["Al", "16f", 0.1229, 0, 0], ["Sn", "8e", 0, 0.25, 0.1565], ["B", "16h", 0, 0.0851, 0.7761], ["O", "16h", 0, 0.0138, 0.8801], ["O", "32i", 0.0957, 0.1276, 0.72], ["F", "16g", 0.2294, 0.4794, 0.875]], "relaxed_in": "r²SCAN", "starting_structure": "a measured one from the Crystallography Open Database"}, "ground_state": {"method": "r²SCAN", "program": "our DFT code", "energy_above_hull_meV_per_atom": 0, "magnetic_order": "none"}, "notes_on_the_results": {"notes": ["The defect's levels aren't settled, since at a charge of −1 and −2 the whole cell rearranged. Started from the same rearrangement, the perfect supercell gains nothing that matters in PBEsol, so the rearrangement is the defect's own, and reaches too far for this cell.", "The study goes on without counting those runs of the defect, so none of the numbers below is settled. That leaves no calculated state at a charge of −1 and −2, though one there may be stable. It may lie far lower, so any formation energy below may be far too high, and any charge beyond those that were calculated is a guess. As the Fermi level rises through the gap, the defect's charge goes from +1 to 0. (+1/0) lies 4.40 eV above the valence-band top and 0.93 eV below the conduction-band bottom. A missing state could only deepen the donor level.", "At a charge of +1, it has 2 F at 1.74 Å and 4 O at 1.76 to 1.80 Å, where Al had 2 F at 1.82 Å and 4 O at 1.86 to 1.92 Å. At a charge of 0, with one unpaired electron and 75% of the atoms' spin on one Sn, it has 4 O at 1.70 to 1.81 Å and 2 F at 1.76 Å, where Al had 2 F at 1.82 Å and 4 O at 1.86 to 1.92 Å.", "Formation energy, not settled: 1.51 eV with the Fermi level in mid-gap (−1.15 eV at the valence-band top and 3.25 eV at the conduction-band bottom), under the conditions of growth that favour the defect most, with chemical potentials, counted from the elements at 0 K, of −3.14 eV for Si and −4.22 eV for Al, in equilibrium with elemental Sn, solid AlF₃ from the Materials Project, solid B₂O₃ from the Materials Project, solid SiO₂ from the Materials Project and solid SnB₄O₇ from the Materials Project. Where the energy is below zero, the defect would form until it had moved the Fermi level.", "At a charge of 0 the defect can capture a hole from the valence-band top, which frees 4.40 eV. Its luminescence isn't settled, since its levels aren't, so these numbers are only for information. The atoms then move, by 5.4 amu^½ Å in mass-weighted distance, and give 1.20 eV to phonons, so the emission peaks at 3.20 eV. Of that relaxation, 0.34 eV is the correction for the cell's size, mostly for the ions' polarisation beyond it. The motion and its forces are only those within the cell. By the forces that set off that motion, the phonons' mean energy is 44 meV, and so the Huang–Rhys factor is 28. That makes the band 0.54 eV wide at half its height in the cold, and 0.65 eV at 300 K. The two states' parabolas cross 2.1 eV up, which is the classical barrier to capture without light. Any error in HSE06's gap passes into these energies.", "At a charge of −2 and −3 at least one starting structure didn't settle, or rearranged the whole cell, and is left out.", "These further numbers aren't settled. States at a charge of −1 and −2 aren't counted, since the whole cell rearranged. If they are counted, then by r²SCAN's own states, at +1, 0, −1 and −2, (0/−1) lies 0.92 eV below the conduction-band bottom, and (−1/−2) lies 0.65 eV below the conduction-band bottom."], "on_the_method": {"known_error": "Twenty donors' levels were 0.15 eV from measured ones on average, but the seven deeper than 0.1 eV were 0.4 off and the worst 1.4; formation energies were 0.5 eV off for Schottky and Frenkel pairs, nearly all in halides, and a like calculation of neutral oxygen vacancies was 0.8 eV off."}}, "run_times": {"this_property": ["Our DFT code, r²SCAN single point (52 atoms, 3×3×3 k-mesh): 24 s on 4 vCPUs (AMD EPYC).", "Our DFT code, HSE06 single point (52 atoms, 2×2×2 k-mesh): 1.7 min on 16 vCPUs (AMD EPYC).", "Our DFT code, r²SCAN single point with band energies (52 atoms, 3×3×3 k-mesh, bands at 4 k-points): 11 s on 16 vCPUs (AMD EPYC).", "Our DFT code, r²SCAN DFPT Γ-point phonons, permittivity and Born charges with their ground state (52 atoms, 3×3×3 k-mesh, further k-points of its own for the field's response): 2.6 min on 16 vCPUs (AMD EPYC).", "pydefect, finite-size charge corrections, 23 runs: 2 to 4 s each on 4 vCPUs, summing to 57 s.", "Its runs, timed or not, include those on the perfect crystal, and any on an element, but not those behind its hull of competing phases."]}}